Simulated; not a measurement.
{"formula": "Ag2MgGeS4", "space_group": "I-4", "property": "piezoelectric response", "method": {"name": "r²SCAN, from the Berry phases and stresses of strained cells, the Born charges and the vibrations at Γ, at 0 K", "program": "dft", "known_error": "In our tests of r²SCAN on three crystals like wurtzite, d₃₃ was 2 to 20% from the measured one, and a soft crystal's coefficients, or those whose electrons' and atoms' parts largely cancel, can be much further off."}, "notes": ["The coefficients are the independent ones of one domain, in Voigt's notation, with x along a and y in the plane of a and b. e is for a held strain, and d for a free crystal.", "The remaining notes are on the crystal's structure and ground state.", "r²SCAN puts Cu's and Ag's filled d levels too high, so such a compound's gap is typically 0.6 to 1.1 eV too narrow, and can close."], "values": {"largest_longitudinal_e_C_per_m2": 0.36, "largest_longitudinal_d_pC_per_N": 8.9, "largest_shear_d_pC_per_N": 19.1, "size_of_hydrostatic_d_pC_per_N": 0.0, "largest_longitudinal_g_mV_m_per_N": 115, "largest_thickness_coupling_k2_percent": 2.0, "largest_shear_thickness_coupling_k2_percent": 8.9, "largest_clamped_film_e31f_C_per_m2": 0.43, "largest_harvesting_figure_GPa": 2.5, "e_C_per_m2": {"e14": 0.37, "e15": -0.07, "e31": -0.05, "e36": 0.18}, "d_pC_per_N": {"d14": 18.8, "d15": -3.5, "d31": -2.2, "d36": 7.2}, "elastic_constants_GPa": {"C11": 75.6, "C12": 53.7, "C13": 53.9, "C33": 72.7, "C44": 19.7, "C66": 25.6, "C16": 0.1}}, "structure": {"cell": {"a": 5.756, "c": 10.804}, "sites": [["Ag", "2a", 0, 0, 0], ["Ag", "2c", 0, 0.5, 0.25], ["Mg", "2b", 0, 0, 0.5], ["Ge", "2d", 0, 0.5, 0.75], ["S", "8g", 0.217, 0.269, 0.6314]], "relaxed_in": "r²SCAN", "starting_structure": "a calculated one, made by putting other elements into a structure from the Materials Project or the Crystallography Open Database and relaxing it with the learned potential PET-OMat"}, "ground_state": {"method": "r²SCAN", "program": "dft", "energy_above_hull_meV_per_atom": 3, "magnetic_order": "none"}, "notes_on_the_results": {"notes": ["The longitudinal e is largest in size along (x, y, z) = (0.52, 0.63, 0.58), at +0.36 C/m². Of that, −0.56 comes from the electrons with the atoms held, and +0.92 from the atoms' shifts.", "A plate's most nearly longitudinal thickness vibration has a coupling k² of up to 2.0%, with the plate's normal along (x, y, z) = (0.50, 0.63, 0.59). Along it, the static permittivity with the cell held is 8.2, and the stiffness against stretching is 89 GPa. A shear thickness vibration's k² is up to 8.9%, with the normal along (x, y, z) = (0.64, 0.77, 0.00).", "In a film that its substrate holds in the plane, the transverse coefficient e₃₁,f, which is the charge on its faces for a stretch in the plane, is up to 0.43 C/m² in size, with the film's normal along (x, y, z) = (0.49, 0.63, 0.60). The harvesting figure e₃₁,f²/ε is up to 2.5 GPa, with the normal along (x, y, z) = (0.49, 0.63, 0.61), where the film's relative permittivity is 8.3.", "In size, the largest longitudinal d is 8.9 pC/N, along (x, y, z) = (0.50, 0.64, 0.58). The largest voltage coefficient g of a plate with electrodes on its faces, which is d over the free crystal's permittivity, both along its normal, is 115 mV m/N, along (x, y, z) = (0.49, 0.64, 0.59). The largest shear coefficient of any cut is 19.1 pC/N in size, with the field along (x, y, z) = (0.64, 0.77, 0.00), and the shear in a plane that contains the field. The crystal isn't polar, so an equal pressure on all sides gives no polarisation."]}, "run_times": {"this_property": ["r²SCAN DFPT Γ-point phonons, permittivity and Born charges with their ground state (8 atoms, 75 k-points, 144-point k-mesh for the field's response in a reduced basis): 5.6 min on 16 vCPUs (AMD EPYC).", "r²SCAN single point with Berry-phase polarisation, 5 runs (8 atoms, 6×6×6 k-mesh): 26 s to 1.7 min each on 4 vCPUs (AMD EPYC), summing to 4.8 min.", "Together these used 1.8 vCPU-hours."]}}